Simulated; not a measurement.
{"fragment": "Cl", "formula": "Cl", "face": "ZrSi₂(021)", "about": "Part of a network of reactions for the thermal atomic layer deposition of ZrSi2 on itself. The slab was cut from the crystal at rev-vdW-DF2's lattice (a = 3.698, b = 14.789, c = 3.674 Å), and is 8.9 Å thick, with its lowest 56% of atoms held and Si outermost. In rev-vdW-DF2 it had the lowest surface energy, by only 2.8%, of 36 endings of 9 low-index faces that aren't polar, each in its smallest cell, at chemical potentials midway between those of the film's equilibria with its two neighbouring solids. In rev-vdW-DF2's tests of this slab with Cl, CO and an adatom, a finer k-mesh than the energies' moved an energy of adsorption by up to 0.02 eV (1.3%), a wider cell (where the site was the same) by 0.03 eV (2.3%), and more held layers by 0.10 eV (7.1%), where the percentages are of those energies' mean size. By rev-vdW-DF2's static energies this ending would take up more Si even at the film's Si-poor limit, so a lone fragment here binds to a face that would probably be partly covered.", "method": "Plane-wave PAW DFT. rev-vdW-DF2 made the structures and vibrations, from starts that learned potentials proposed, and r²SCAN+rVV10, optB88-vdW and RPBE are single points on those structures. optB88-vdW is close kin to rev-vdW-DF2, so their agreement shows little, and RPBE has no dispersion, so it binds large fragments too weakly. A star marks what is adsorbed. Each fragment is alone in its cell on a clean face, where a film that grows is crowded and rough. Energies are electronic, with no zero-point energy unless they say so. The slab is Zr18Si36, with its lowest 30 atoms held, in a cell of 0.92 nm² by 22.5 Å, with a dipole correction. Its k-mesh is 2×2 shifted for structures and 3×3 for energies, which are extrapolated from a Gaussian smearing of 0.2 eV. Each energy had a search for lower electronic states. rev-vdW-DF2's also tested for a magnet, and the other methods have spin only where it found one. Free molecules and solids were relaxed in rev-vdW-DF2 too, in cells and meshes of their own, and each method has one cutoff for them and the slab. Atoms count as bonded within 1.22 times the sum of their covalent radii plus 0.1 Å, and hollows of different stacking aren't told apart. Wavenumbers are with the slab held still, so by the reduced mass the stretch of a bond to one of its atoms is too low, by up to about half where that atom is much the lighter.", "search": "The learned potential PET-MAD relaxed 32 starts, which were made by docking it at random sites. Another learned potential relaxed 48 more starts. DFT relaxed 2 of the proposed structures.", "known_errors": ["Against 9 binding energies of H, O and small molecules on Ru, Rh and Ir, derived from measurements, the mean absolute error was 0.33 eV (29% of the mean size) in rev-vdW-DF2, 0.49 (43%) in r²SCAN+rVV10, 0.33 (29%) in optB88-vdW and 0.29 (25%) in RPBE. In rev-vdW-DF2, all of them were too strong. RPBE's error is mostly that of NH₃ and two alkanes, which it binds too weakly or not at all. In rev-vdW-DF2, 7 differences between them of over 0.2 eV (0.61 on average) were 25% off, and 100% had the right sign. So rev-vdW-DF2 missed our pass mark (0.2 eV and 25%, with differences under 50% off and 85% right in sign). Trends between faces are barely tested. No measured case had a halogen, a precursor or a large ligand, or was on Mo or a compound.", "A random 75 early fragments were searched again, about three times as hard and from another seed. In rev-vdW-DF2 that found a state over 0.1 eV lower (3% of a mean formation energy) in 6 of them, by at most 0.8 eV. The larger ones among them had had about 50 to 65 starts on PET-MAD, where later ones have 112."], "adsorption_energy_eV": {"reaction": "Cl(g) → Cl*", "unpaired_electrons_in_the_gas": 1, "rev-vdW-DF2": -3.95, "r²SCAN+rVV10": -4.04, "optB88-vdW": -3.9, "RPBE": -3.43, "range": "0.61 eV, 16% of their mean size (0.14 eV without RPBE)", "signs": "agree"}, "formation_energy_eV": {"reaction": "HCl(g) → Cl* + 0.5 H2(g)", "rev-vdW-DF2": -1.67, "r²SCAN+rVV10": -1.77, "optB88-vdW": -1.7, "RPBE": -1.23, "range": "0.54 eV, 34% of their mean size (0.10 eV without RPBE)", "signs": "agree"}, "desorption": {"about": "Whole, by detailed balance with an ideal gas, assuming that every collision sticks with no barrier, on 15 sites a nm². It may react sooner. The adsorbate's atoms vibrate harmonically on a rigid slab, with imaginary modes and those under 50 cm⁻¹ raised to that, which understates the entropy of what is loosely bound.", "°C": [200, 300, 400], "rev-vdW-DF2_zero_point_change_on_adsorbing_eV": 0.03, "free_energy_of_adsorption_at_10_Pa_eV": {"rev-vdW-DF2": [-2.94, -2.73, -2.52], "r²SCAN+rVV10": [-3.03, -2.82, -2.62], "optB88-vdW": [-2.89, -2.68, -2.47], "RPBE": [-2.42, -2.22, -2.01]}, "log10_rate_constant_per_s": {"rev-vdW-DF2": [-27.2, -19.9, -14.8], "r²SCAN+rVV10": [-28.2, -20.7, -15.5], "optB88-vdW": [-26.6, -19.5, -14.5], "RPBE": [-21.7, -15.4, -11.0], "range": [6.5, 5.3, 4.5], "range_without_RPBE": [1.6, 1.2, 1.0]}}, "in_rev-vdW-DF2": {"bonded": "Cl to 1 Si and 1 Zr", "bonds_to_the_slab_Å": {"Cl1–Si(s)": [2.2], "Cl1–Zr(s)": [2.68]}, "bader_charge_e": -0.72, "work_function_eV": {"clean": 4.95, "with_it": 4.88}, "d_band_centre_of_the_bonded_atoms_when_clean_eV": 1.31, "largest_move_of_a_slab_atom_Å": 0.29, "wavenumbers_cm-1": "93 146 273", "poses_and_their_eV_above_it_on_the_structures_mesh": [["Cl to 1 Si and 1 Zr", 0.0], ["Cl to 1 Si and 2 Zr", 0.34]], "structure_Å": "Cl1 0.00 0.00 1.15; Zr(s) -1.26 0.84 -1.06; Si(s) 1.07 -0.72 -0.64"}, "run_times": ["a search for a fragment's poses with the learned potential PET-MAD (55 atoms): 46 s on 16 vCPUs (Intel Xeon).", "relaxations with a learned potential, and not DFT (55 atoms): 3 s on one shared H100.", "rev-vdW-DF2 relaxation of a slab, 3 runs (54 to 55 atoms): 18 to 85 s each on 16 vCPUs (AMD EPYC, Intel Xeon).", "rev-vdW-DF2 single point on a slab, with a search for lower electronic states, 3 runs (54 to 55 atoms): 11 to 236 s each on 16 vCPUs (AMD EPYC, Intel Xeon).", "r²SCAN+rVV10 single point on a slab, with a search for lower electronic states, 2 runs (54 to 55 atoms): 40 to 77 s each on 16 vCPUs (AMD EPYC, Intel Xeon).", "optB88-vdW single point on a slab, with a search for lower electronic states, 2 runs (54 to 55 atoms): 50 to 63 s each on 16 vCPUs (Intel Xeon).", "RPBE single point on a slab, with a search for lower electronic states, 2 runs (54 to 55 atoms): 12 to 14 s each on 16 vCPUs (AMD EPYC).", "rev-vdW-DF2 force constants of an adsorbate by finite differences in the DFT code (55 atoms): 97 s on 16 vCPUs (Intel Xeon)."]}